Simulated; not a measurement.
{"molecule": "GeH2(OH)", "what": "The cross section and rate for the ionisation of dihydrido(hydroxo)germanium by electrons, with its polarisability, in the gas", "formula": "H3GeO", "ligands": {"OH": "hydroxo"}, "about": "Each species is calculated as one molecule in vacuum, in its lowest form found. Molecules are chosen to fill series, and some have never been made.", "series": ["The ions of MH2(OH), in the gas", "The ions of Ge(OH)X2, in the gas", "The ions of GeH2X, in the gas", "The ions of GeHₙ(OH), in the gas", "The ions of GeH₃₋ₙ(OH)ₙ, in the gas", "The ions of GeH2(OH)ₙ, in the gas"], "method": {"structure": "The lowest form found of the neutral, a doublet, from starts that the learned potential OrbMol-v2 proposed. It was relaxed in ωB97X-D3(BJ), in PySCF.", "cross_section": "The binary-encounter-Bethe (BEB) model of Kim and Rudd (Phys. Rev. A 50, 3954), a formula with no fitted constant, on the binding and kinetic energies of Hartree–Fock orbitals from PySCF 2.15.1. Those are in def2-TZVP. The level with the largest share (96%) of the orbital that ωB97X-D3(BJ)'s ion lacks is moved to ωB97M-V's vertical ionisation energy, as is any that lies above that, and the others keep Hartree–Fock's energies, which are often too deep. The rates depend strongly on those levels, so they're rougher than the peak. It's the total over all the ions that a collision gives, but leaves out excitation followed by autoionisation. Orbitals of like energies are listed together. Atoms beyond Ne have that basis uncontracted, and SBKJC core potentials, after Huo and Kim (Chem. Phys. Lett. 319, 576). Ionisation from those cores is left out.", "on_G₀W₀'s_levels": "The same sum, on ωB97X-D3(BJ)'s orbitals in that basis, with their binding energies from PySCF's G₀W₀ (density-fitted, by analytic continuation), and with no level moved. Each estimates a band of the photoelectron spectrum, without spin–orbit coupling, though beyond about 20 eV a real band often breaks up into satellites. Levels that DFT puts deeper than 40 eV only keep DFT's energies, and are marked so. A level's make-up is Löwdin's, in the free atoms' orbitals. Each spin has levels of its own, which only roughly stand for the ion's multiplets.", "dipole_and_polarisability": "ωB97M-V without its VV10 term, in PySCF, with all electrons in x2c-TZVPPall and diffuse functions. The polarisability is the electronic part alone, from the dipole in small static fields."}, "checks_against_measurements": ["On 13 measured peak cross sections of main-group molecules (etchants, CO2 and halides of Si, Ga, Ge and Sn), BEB on Hartree–Fock's levels is off by a mean of 1.54 Å² (20.6%), and it misses the limits that were set beforehand (20% in values, 50% in their differences, and 85% of those with the right sign). Its mean signed error is -9.8%, and its largest is 3.71 Å². Its differences between related molecules are 38% off, and 10 of the 11 that are clearly not zero have the right sign. On those 13, BEB on G₀W₀'s levels is off by 22.7%, and misses the limits too. On 7 more (alcohols, oxides of nitrogen and C2H2), which are too few to judge, the two are off by 12.5% and 20.6%, or 16.1% and 19.5% with a rough value for SiMe4.", "The rates, and the cross sections away from the peak, aren't checked.", "On 240 measured photoelectron bands up to 20 eV, of 50 small closed-shell molecules with no metal (matched in order), G₀W₀ is off by a mean of 0.24 eV (1.6%) and at most 1.0 eV, which passes the limit of 3% that was set beforehand. On 58 measured first bands of closed shells, many with heavy atoms, G₀W₀ is off by a mean of 0.15 eV (1.3%) and at most 0.5 eV, which passes the limit of 3% that was set beforehand. Radicals' aren't checked.", "On 16 measured polarisabilities (of hydrides, halides, three metallocenes and OsO4), ωB97M-V is off by a mean of 0.31 Å³ (3.6%), which passes the limit of 6% that was set beforehand, as do its trends. It had no case like this one, so this counts as unchecked."], "vertical_ionisation_energy_eV": {"ωB97M-V": 8.49, "PBE0-D3(BJ)": 8.54, "r²SCAN-D4": 8.58, "B2GP-PLYP-D3(BJ)": 8.47, "CCSD(T)": 8.48}, "Hartree–Fock_orbitals_[binding_eV,kinetic_eV,electrons]": [[9.1, 19.0, 1, "moved to the ionisation energy"], [12.4, 22.1, 1], [12.9, 25.7, 1], [13.4, 53.9, 1], [14.0, 43.2, 2], [14.7, 49.6, 1], [16.8, 38.6, 1], [17.3, 42.4, 1], [19.7, 29.1, 1], [20.6, 22.9, 1], [35.7, 71.0, 2], [559.2, 794.5, 2]], "BEB_cross_section_Å²": {"10 eV": 0.203, "12 eV": 0.459, "15 eV": 1.06, "20 eV": 2.34, "30 eV": 4.21, "50 eV": 5.61, "70 eV": 5.87, "100 eV": 5.66, "200 eV": 4.45, "500 eV": 2.59, "1000 eV": 1.57}, "its_peak": {"eV": 71, "Å²": 5.87}, "BEB_rate_coefficient_for_Maxwellian_electrons_m³_per_s": {"kT = 2 eV": {"value": 2.5e-16, "with_the_methods'_highest_and_lowest_ionisation_energies": [2.4e-16, 2.5e-16]}, "kT = 3 eV": {"value": 1.6e-15, "with_the_methods'_highest_and_lowest_ionisation_energies": [1.6e-15, 1.6e-15]}, "kT = 5 eV": {"value": 9.1e-15, "with_the_methods'_highest_and_lowest_ionisation_energies": [8.9e-15, 9.1e-15]}, "kT = 10 eV": {"value": 4.3e-14, "with_the_methods'_highest_and_lowest_ionisation_energies": [4.3e-14, 4.4e-14]}}, "on_G₀W₀'s_levels": {"G₀W₀_levels_[binding_eV,kinetic_eV,electrons,make-up]": [[8.6, 21.9, 1, "58% Ge 4p"], [11.8, 39.3, 1, "51% O 2p, 31% H 1s"], [12.2, 42.9, 2, "60% O 2p, 22% H 1s"], [13.0, 39.4, 2, "54% O 2p, 22% Ge 4p"], [13.4, 39.9, 1, "55% O 2p, 22% Ge 4p"], [15.8, 40.2, 1, "45% O 2p, 26% H 1s"], [16.1, 42.7, 1, "50% O 2p, 24% H 1s"], [18.5, 25.7, 1, "38% Ge 4s, 35% O 2p"], [18.9, 22.3, 1, "45% Ge 4s, 28% O 2p"], [30.8, 71.2, 2, "72% O 2s"], [522.9, 793.9, 2, "100% O 1s", "DFT's"]], "BEB_cross_section_Å²": {"10 eV": 0.16, "12 eV": 0.399, "15 eV": 1.17, "20 eV": 2.59, "30 eV": 4.58, "50 eV": 6.09, "70 eV": 6.36, "100 eV": 6.13, "200 eV": 4.81, "500 eV": 2.8, "1000 eV": 1.69}, "its_peak": {"eV": 70, "Å²": 6.36}, "BEB_rate_coefficient_for_Maxwellian_electrons_m³_per_s": {"kT = 2 eV": 2.4e-16, "kT = 3 eV": 1.7e-15, "kT = 5 eV": 9.8e-15, "kT = 10 eV": 4.7e-14}, "agreement": "Its first level, at 8.65 eV, is 2% above ωB97M-V's vertical ionisation energy. Its peak is 8% above that on Hartree–Fock's levels, and its rate at kT = 3 eV is 2% above theirs."}, "in_ωB97M-V": {"dipole_moment_D": 1.44, "mean_polarisability_Å³": 5.96}, "atoms_in_ωB97X-D3(BJ)_Å": "Ge 0.000 0.000 0.000; H 1.446 0.019 -0.537; H -1.033 -0.263 -1.130; O -0.246 1.653 0.634; H -1.170 1.858 0.801", "run_times": ["ωB97X-D3(BJ) relaxations of a neutral species, with its vibrations, and its single points in four functionals and with spin–orbit coupling, and its ions at that structure, its Hartree–Fock orbitals and its dipole in small fields, in PySCF (5 atoms): 148 s on 4 vCPUs (AMD EPYC).", "ωB97X-D3(BJ) single points of a neutral and its cation, with the neutral's Hartree–Fock orbitals and G0W0 levels, in PySCF (5 atoms): 28 s on 4 vCPUs (Intel Xeon)."]}